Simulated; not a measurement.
{"formula": "Tl2SbF5", "space_group": "Cmcm", "property": "phonon spectrum", "method": {"name": "harmonic phonons by finite displacements in r²SCAN+rVV10", "program": "The DFT code for the forces and phonopy 4.13 for the interpolation, with our own scripts for the force constants and sums", "known_error": "In our tests of r²SCAN on insulators without moments, the highest optical frequency at Γ, without any longitudinal shift, was typically 1.3% from the measured one (91 crystals) and the entropy at 298 K 1.2% (62), with nine in ten within about 6 and 4%, but one soft polar mode was 30% too low."}, "notes": ["The force constants are from frozen waves at 6 distinct wavevectors, on a superlattice that is at least 12 Å across.", "The LO–TO splitting is from Born charges and ε∞ found by perturbation theory with r²SCAN.", "The optical frequencies at Γ are without the shift of the longitudinal modes.", "The sums over the modes are given whether or not the crystal survives to each temperature, and leave out anharmonicity and thermal expansion.", "An instability between the calculated wavevectors could be missed, as could a weak one to a uniform strain.", "The Debye temperature is that of a Debye spectrum with the same mean frequency, and can lie far from the usual one, which rests on the sound waves.", "The dispersion's lines are in the reciprocal axes of the conventional cell, and run from Γ up to the wave that doubles the primitive cell. A point with * is interpolated, which is least sure for the lowest branches, and can make a real mode imaginary. At ζ = 0 the longitudinal modes have their shift for that direction.", "Wavevectors q are in the reciprocal axes of the conventional cell. After ≡ comes the shortest equivalent one.", "The vibrations are calculated without spin–orbit coupling, which can shift them with such heavy atoms.", "The remaining notes are on the crystal's structure and ground state.", "Without spin–orbit coupling, the gap in r²SCAN+rVV10 of a halide of Tl or Pb is typically about 10% too narrow.", "With spin–orbit coupling a gap in r²SCAN+rVV10 is usually too narrow, so it needn't be nearer the real one than the gap without."], "caution": "Some of these results are doubtful; see the notes after them.", "values": {"has_imaginary_modes": false, "highest_frequency_cm-1": 540, "optical_frequencies_at_gamma_cm-1": [28, 31, 37, 45, 46, 50, 51, 52, 60, 62, 72, 72, 73, 77, 79, 81, 84, 87, 89, 90, 96, 114, 126, 133, 139, 165, 186, 194, 219, 233, 269, 270, 275, 276, 278, 322, 323, 325, 325, 370, 371, 396, 418, 505, 517], "highest_longitudinal_frequency_at_gamma_cm-1": 540, "frequencies_at_zone_boundary_cm-1": {"q = (1, 0, 0) ≡ (0, 1, 0)": [16, 24, 27, 34, 37, 37, 39, 48, 48, 48, 56, 57, 66, 67, 73, 79, 80, 81, 82, 84, 88, 90, 91, 95, 110, 119, 140, 151, 165, 179, 201, 223, 269, 271, 273, 274, 274, 277, 317, 322, 326, 330, 369, 372, 400, 415, 521, 533], "q = (1/2, 1/2, 0)": [27, 28, 33, 33, 34, 38, 47, 48, 49, 53, 64, 66, 69, 72, 73, 80, 80, 82, 83, 87, 89, 93, 97, 111, 116, 127, 140, 145, 178, 185, 186, 192, 232, 232, 273, 276, 301, 301, 330, 345, 345, 359, 360, 384, 402, 415, 512, 521], "q = (0, 0, 1/2)": [27, 27, 30, 30, 34, 34, 48, 48, 57, 57, 62, 62, 68, 68, 75, 75, 77, 77, 81, 81, 95, 95, 102, 102, 126, 126, 141, 141, 184, 184, 186, 186, 235, 235, 276, 276, 297, 297, 339, 339, 358, 358, 364, 364, 427, 427, 510, 510], "q = (1/2, 1/2, 1/2)": [29, 29, 36, 36, 38, 38, 41, 41, 47, 47, 50, 50, 73, 73, 76, 76, 78, 78, 85, 85, 87, 87, 91, 91, 117, 117, 152, 152, 182, 182, 191, 191, 234, 234, 270, 270, 306, 306, 326, 326, 338, 338, 384, 384, 404, 404, 514, 514], "q = (1, 0, 1/2) ≡ (0, 1, 1/2)": [32, 32, 35, 35, 37, 37, 47, 47, 50, 50, 61, 61, 74, 74, 74, 74, 80, 80, 80, 80, 92, 92, 104, 104, 125, 125, 144, 144, 183, 183, 188, 188, 232, 232, 276, 276, 294, 294, 339, 339, 358, 358, 366, 366, 395, 395, 525, 525]}, "dispersion_cm-1": {"(ζ, 0, 0)": {"ζ = 0": [0, 0, 0, 28, 31, 37, 46, 47, 50, 51, 52, 60, 62, 71, 72, 77, 79, 81, 84, 87, 89, 90, 93, 114, 122, 126, 137, 139, 165, 187, 194, 219, 233, 269, 270, 276, 278, 290, 322, 323, 325, 370, 371, 396, 418, 438, 505, 517], "ζ = 1/2*": [25, 31, 33, 33, 34, 38, 45, 48, 51, 52, 65, 66, 67, 72, 74, 80, 81, 83, 84, 86, 90, 90, 97, 111, 115, 127, 140, 144, 178, 185, 186, 192, 231, 233, 273, 276, 299, 303, 330, 345, 345, 359, 360, 387, 388, 429, 508, 522], "ζ = 1": [16, 24, 27, 34, 37, 37, 39, 48, 48, 48, 56, 57, 66, 67, 73, 79, 80, 81, 82, 84, 88, 90, 91, 95, 110, 119, 140, 151, 165, 179, 201, 223, 269, 271, 273, 274, 274, 277, 317, 322, 326, 330, 369, 372, 400, 415, 521, 533]}, "(0, ζ, 0)": {"ζ = 0": [0, 0, 0, 28, 31, 37, 45, 46, 50, 51, 52, 60, 64, 71, 72, 73, 79, 81, 84, 87, 89, 90, 96, 109, 114, 126, 133, 139, 165, 187, 194, 223, 269, 270, 272, 275, 276, 278, 322, 323, 325, 325, 370, 371, 396, 419, 517, 540], "ζ = 1/2*": [15, 16, 23, 24, 32, 39, 42, 49, 49, 50, 51, 62, 64, 68, 71, 77, 81, 81, 82, 87, 90, 90, 93, 103, 109, 124, 135, 147, 165, 182, 198, 223, 269, 271, 272, 274, 277, 277, 319, 322, 325, 328, 369, 372, 398, 417, 519, 536], "ζ = 1": [16, 24, 27, 34, 37, 37, 39, 48, 48, 48, 56, 57, 66, 67, 73, 79, 80, 81, 82, 84, 88, 90, 91, 95, 110, 119, 140, 151, 165, 179, 201, 223, 269, 271, 273, 274, 274, 277, 317, 322, 326, 330, 369, 372, 400, 415, 521, 533]}, "(0, 0, ζ)": {"ζ = 0": [0, 0, 0, 28, 31, 37, 45, 46, 50, 51, 52, 62, 71, 72, 73, 77, 79, 80, 81, 84, 89, 90, 96, 102, 126, 130, 133, 139, 165, 187, 194, 219, 233, 269, 275, 276, 278, 284, 322, 325, 325, 370, 371, 396, 418, 439, 505, 517], "ζ = 1/4*": [16, 19, 29, 30, 34, 38, 44, 46, 50, 52, 54, 68, 70, 72, 75, 76, 78, 80, 82, 84, 88, 90, 97, 107, 126, 127, 137, 140, 171, 184, 190, 206, 231, 252, 276, 276, 288, 294, 329, 330, 337, 365, 366, 388, 421, 435, 506, 515], "ζ = 1/2": [27, 27, 30, 30, 34, 34, 48, 48, 57, 57, 62, 62, 68, 68, 75, 75, 77, 77, 81, 81, 95, 95, 102, 102, 126, 126, 141, 141, 184, 184, 186, 186, 235, 235, 276, 276, 297, 297, 339, 339, 358, 358, 364, 364, 427, 427, 510, 510]}}, "density_of_states": {"bin_width_cm-1": 40, "percent_of_modes": [12, 24, 16, 6, 7, 4, 5, 4, 8, 6, 3, 0, 3, 1]}, "mean_frequency_cm-1": 174, "mean_frequency_by_element_cm-1": {"Tl": 49, "Sb": 162, "F": 226}, "debye_temperature_of_the_mean_frequency_K": 333, "widest_gap_cm-1": 66, "branch_groups": [{"branches": 28, "range_cm-1": [0, 152], "kinetic_energy_percent": {"F": 44, "Tl": 43, "Sb": 14}}, {"branches": 10, "range_cm-1": [165, 306], "kinetic_energy_percent": {"F": 87, "Sb": 12}}, {"branches": 8, "range_cm-1": [317, 439], "kinetic_energy_percent": {"F": 91}}, {"branches": 2, "range_cm-1": [505, 540], "kinetic_energy_percent": {"F": 87, "Sb": 13}}], "zero_point_energy_meV_per_atom": 32.3, "vibrational_free_energy_meV_per_atom": {"50 K": 31, "100 K": 24, "200 K": -1, "298 K": -37, "600 K": -189, "1000 K": -448}, "vibrational_entropy_J_per_K_mol_atoms": {"50 K": 8.3, "100 K": 17.5, "200 K": 30.4, "298 K": 39.2, "600 K": 55.9, "1000 K": 68.4}, "isochoric_heat_capacity_J_per_K_mol_atoms": {"50 K": 10.6, "100 K": 16.0, "200 K": 21.0, "298 K": 22.9, "600 K": 24.4, "1000 K": 24.7}, "isochoric_specific_heat_at_298_K_J_per_g_K": 0.293, "mean_on_site_force_constant_N_per_m": {"Tl": 36, "Sb": 314, "F": 77}, "rms_displacement_along_one_axis_at_298_K_Å": {"Tl": 0.158, "Sb": 0.128, "F": 0.183}, "rms_displacement_along_one_axis_at_0_K_Å": {"Tl": 0.045, "Sb": 0.041, "F": 0.079}, "rms_displacement_by_axis_at_298_K_Å": {"Tl": {"a": 0.153, "b": 0.157, "c": 0.163}, "Sb": {"a": 0.127, "b": 0.12, "c": 0.135}, "F": {"a": 0.173, "b": 0.197, "c": 0.178}}}, "structure": {"cell": {"a": 6.388, "b": 13.407, "c": 6.68}, "sites": [["Tl", "4c", 0, 0.0623, 0.25], ["Tl", "4c", 0, 0.7449, 0.25], ["Sb", "4c", 0, 0.4111, 0.25], ["F", "4c", 0, 0.2639, 0.25], ["F", "16h", 0.2294, 0.38, 0.0359]], "relaxed_in": "r²SCAN+rVV10", "starting_structure": "a calculated one from the Materials Project"}, "ground_state": {"method": "r²SCAN+rVV10", "program": "dft", "energy_above_hull_meV_per_atom": 0, "magnetic_order": "none"}, "notes_on_the_results": {"notes": ["The zone's boundary is listed only where a wave doubles the cell. The softest mode there has 77% of its kinetic energy on Tl and 21% on F, and moves the atoms mostly along c. F moves furthest.", "The displacements are rough, since they rest on long waves that slide layers, chains or molecules past one another."]}, "run_times": {"this_property": ["r²SCAN+rVV10 single point (16 atoms, 48 k-points): 15 s on 4 vCPUs (Intel Xeon).", "r²SCAN+rVV10 single point, 61 runs: from 5 s (16 atoms, 48 k-points) to 36 s (32 atoms, 24 k-points) on 16 vCPUs, summing to 21 min.", "r²SCAN DFPT permittivity and Born charges with their ground state (16 atoms, 36 k-points, further k-points of its own for the field's response): 39 s on 4 vCPUs (Intel Xeon 6975P-C).", "phonopy, phonon spectrum and thermal properties from given force constants (16 atoms): 3 s on 4 vCPUs (AMD EPYC).", "phonopy, phonon density of states from given force constants (16 atoms): 2 s on 4 vCPUs (AMD EPYC).", "phonopy, phonon dispersion from given force constants (16 atoms): 1 s on 4 vCPUs (AMD EPYC).", "Together these used 5.6 vCPU-hours."]}}